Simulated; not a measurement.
{"formula": "InAlSb2", "space_group": "I-42d", "property": "point defect", "of": {"defect": "interstitial Al"}, "method": {"name": "HSE06 supercell at one k-point, with the atoms held where r²SCAN+rVV10 left them after a search in PBEsol, and corrected for its size", "program": "VASP 6.6.1, with our DFT code for the band gap and the permittivities, and pydefect 0.10.1 for the correction", "known_error": "This sort of defect wasn't checked systematically, but donors' levels deeper than 0.1 eV were 0.3 eV from measured ones on average, and anion vacancies' 0.5 eV."}, "notes": ["Charges from +3 to −3 were calculated, in a supercell of 48 atoms whose images lie 11.8 Å apart. There, at one mean-value k-point, away from Γ, VASP relaxed 17 defect structures with PBEsol, and then, with r²SCAN+rVV10, the best at each charge that the defect held. A relaxation stops, often at its first step in the second functional, once it is predicted to gain under 4 meV more in the first or 8 meV in the second, and that gain is counted. One that runs out of steps may have up to 50 meV left. The size correction (after Kumagai and Oba) uses a static permittivity of 13.6 to 13.8 by axis.", "Each charge's spin was chosen in PBEsol, at a k-point that splits degenerate levels, so a higher one may be the true one. Only its likeliest places were calculated, so a lower one may have been missed. Only the nearest neighbours are listed, so longer bonds may be left out.", "A shallow level's depth isn't the hybrid's own, since the model takes its mass and permittivity from the study in r²SCAN.", "The remaining notes are on the crystal's structure and ground state.", "Without spin–orbit coupling, a narrow gap in r²SCAN+rVV10 of a compound of Sb, Te, Hg or Tl can be too wide as well as too narrow.", "With spin–orbit coupling a gap in r²SCAN+rVV10 is usually too narrow, so it needn't be nearer the real one than the gap without."], "caution": "Some of these results are doubtful; see the notes after them.", "values": {"host_band_gap_eV": 1.33, "stable_charges": [1, 0], "further_charges_may_be_stable": true, "transition_levels": [{"charges": "+1/0", "above_valence_band_eV": 1.33, "below_conduction_band_eV": 0.0, "kind": "shallow donor"}]}, "structure": {"cell": {"a": 6.335, "c": 12.634}, "sites": [["In", "4a", 0, 0, 0], ["Al", "4b", 0, 0, 0.5], ["Sb", "8d", 0.271, 0.25, 0.125]], "relaxed_in": "r²SCAN+rVV10", "starting_structure": "a calculated one from the Alexandria database"}, "ground_state": {"method": "r²SCAN+rVV10", "program": "our DFT code", "energy_above_hull_meV_per_atom": 0, "magnetic_order": "none"}, "notes_on_the_results": {"notes": ["VASP then ran HSE06 on six of the defect's structures and on the perfect cell, with the atoms held. Those are the states that were stable in r²SCAN or might become so, and the hybrid hasn't tested any other charge. The valence-band top is the perfect cell's highest level, moved by r²SCAN's step from its k-point to the true top, and the gap of 1.3 eV is HSE06's by our DFT code. These values leave out spin–orbit coupling, which narrows the ground state's gap by 0.20 eV.", "A charge of +2 isn't counted, since its last carriers may belong to the host, and stay near the defect only in so small a cell. But it may be a real state of the defect.", "As the Fermi level rises through the gap, the defect's charge seems to go from +2 to +1, then 0. (+2/+1) isn't settled, and came out 0.04 eV above the valence-band top and 1.29 eV below the conduction-band bottom. (+1/0) is shallow: no deeper state of its electron was found, and a hydrogen-like model with a calculated band mass of 0.088 free-electron masses binds it by under 0.01 eV. No negative state was found to be stable in the gap (though the crossing (+1/−2) lies only 0.23 eV inside the conduction band).", "Counting from the valence-band top, the study from r²SCAN+rVV10's energies, in the same gap, has (+1/0) shallow, under 0.01 eV from the conduction-band bottom by a hydrogen-like model.", "At a charge of +2, with one unpaired electron and 32% of the atoms' spin on one Al, it has 4 Sb at 2.79 Å, 3 Al at 3.20 to 3.30 Å and 3 In at 3.22 to 3.29 Å. At a charge of +1, it has 2 Al at 2.84 Å, 2 In at 2.99 Å and 6 Sb at 3.12 to 3.20 Å.", "That near the valence-band top, and at so high a charge, (+2/+1) may not lie in the gap at all, given the error of the correction for the cell's size."]}, "run_times": {"this_property": ["Our DFT code, r²SCAN single point, 2 runs (8 atoms): 6 s (36 k-points) and 11 s (147 k-points) on 4 vCPUs (AMD EPYC).", "Our DFT code, r²SCAN single point with band energies, 3 runs (8 atoms): from 6 s (36 k-points, bands at 7 k-points) to 11 s (36 k-points, bands at 39 k-points) on 4 vCPUs (AMD EPYC), summing to 26 s.", "Our DFT code, HSE06 single point with band energies (8 atoms, 75 k-points, bands at 2 k-points): 57 s on 16 vCPUs (AMD EPYC).", "Our DFT code, r²SCAN DFPT Γ-point phonons, permittivity and Born charges with their ground state (8 atoms, 5×5×5 k-mesh, further k-points of its own for the field's response): 41 s on 16 vCPUs (AMD EPYC).", "pydefect, finite-size charge corrections, 26 runs: 1 to 3 s each on 4 vCPUs (AMD EPYC), summing to 58 s.", "Its runs, timed or not, include those on the perfect crystal, and the semilocal search for the defect's structures."]}}